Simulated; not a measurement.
{"formula": "LaNi2In", "space_group": "Pmma", "property": "pair of antisites", "of": {"defect": "In and Ni on each other's sites", "charge": 0}, "method": {"name": "r²SCAN supercell, relaxed in a fixed cell", "program": "dft", "known_error": "It wasn't checked against measurement; in our tests larger cells changed it by up to 0.52 eV, and may change it by more where the two atoms aren't neighbours or leave their sites."}, "notes": ["Two nearby atoms of unlike elements, from among In, La and Ni, were exchanged in a supercell of 48 atoms that repeats every 9.8 Å, and all atoms were relaxed in the fixed cell.", "An element's sites are numbered in the order in which the structure lists them."], "structure": {"cell": {"a": 5.264, "b": 4.108, "c": 7.152}, "sites": [["La", "2e", 0.25, 0, 0.2716], ["Ni", "2b", 0, 0.5, 0], ["Ni", "2e", 0.25, 0, 0.8941], ["In", "2f", 0.25, 0.5, 0.6642]], "relaxed_in": "r²SCAN", "starting_structure": "a calculated one from the Materials Project"}, "values": {"energy_to_exchange_two_nearby_atoms_eV": 1.21}, "ground_state": {"method": "r²SCAN", "program": "dft", "energy_above_hull_meV_per_atom": 4, "magnetic_order": "none"}, "notes_on_the_results": {"notes": ["The cheapest pair that stays exchanged is In–Ni1 (2.74 Å), whose exchange takes 1.21 eV.", "The mean distance to the atoms that were nearest to each site goes from 2.68 to 2.63 Å with Ni on In's site (1 In and 3 Ni) and from 2.62 to 2.70 Å with In on Ni1's site (7 Ni and 1 In, which end at 2.58 to 2.98 Å).", "A learned potential (PET-OMat) gave DFT its first guesses, and found no other low minimum by pushing the atoms around this pair, leaving aside any in which it goes back. Also relaxed: In–Ni2 (2.63 Å), 0.50 eV higher; In–La (3.37 Å), 0.98 eV higher; In–La (3.48 Å), 1.05 eV higher; La–Ni2 (4.92 Å), 1.81 eV higher. Part of that comparison is only on the relaxation's coarser k-points. La–Ni2 (2.89 Å), La–Ni2 (2.70 Å) and La–Ni1 (3.12 Å) don't count, since on relaxing one of the two atoms goes back to its own site. Further pairs were relaxed only with that potential, which puts La–Ni1 (4.86 Å) and La–Ni2 (5.02 Å) higher, though it can misrank them, but can't rule out La–Ni2 (4.45 Å)."]}, "run_times": {"this_property": ["The learned potential PET-OMat, relaxations of a supercell with an antisite pair, 2 runs (48 atoms): 55 s (7 defect positions) and 62 s (4 defect positions) on 16 vCPUs (AMD EPYC).", "r²SCAN relaxation in a fixed cell, 10 runs (48 atoms, 18 k-points): from 34 s (5 steps) to 3.3 min (18 steps) on 16 vCPUs (AMD EPYC), summing to 15 min.", "r²SCAN single point, 19 runs: from 60 s (48 atoms, 18 k-points, spin-polarised) to 5.3 min (48 atoms, 180 k-points) on 16 vCPUs (AMD EPYC), summing to 33 min.", "r²SCAN single point (8 atoms, 108 k-points): 26 s on 4 vCPUs (AMD EPYC).", "Together these used 13 vCPU-hours.", "Its runs, timed or not, include those on the perfect crystal."]}}